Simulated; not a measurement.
{"formula": "CeFeH5", "space_group": "Immm", "property": "electric field gradients and quadrupole couplings", "method": {"name": "r²SCAN", "program": "dft", "known_error": "In our tests on 74 crystals, none a known magnet or with a U, 83 quadrupole couplings lay typically 10% from the measured ones, but small ones can be far off, and in four salts with nearly degenerate d orbitals Fe's Mössbauer splittings were mostly 1.6 to 3 times too large."}, "notes": ["The gradients are for atoms at rest. Vzz is the tensor's principal value of largest size. A coupling is the size of eQVzz/h, for the isotope's tabulated quadrupole moment Q (Stone, IAEA, INDC(NDS)-0833, 2021). A site's number counts its element's sites in the structure's order.", "Spin–orbit coupling is left out, which can move the gradients at and beside Ce. In our tests it moved some heavy elements' by next to nothing, and Bi's in Bi₂Se₃ by over half.", "The gradients are those of the magnetic state, whose order, uneven filling of the orbitals or slight distortion can give a site a gradient or an asymmetry that the structure's symmetry forbids. Where it makes a site's atoms differ, the largest is given. An NQR line leaves out the hyperfine field of that order, which would split it.", "Our tests had no ²H.", "The remaining notes are on the crystal's structure and ground state.", "r²SCAN leaves the 4f electron of trivalent Ce at the Fermi level, which can make an insulator a metal. A partly filled 4f shell has several states in r²SCAN, and a calculation can end in one that is up to 0.1 eV per atom above the lowest.", "r²SCAN can give a metal moments that are too large, or that the real one lacks, and can choose the wrong order."], "caution": "Some of these results are doubtful; see the notes after them.", "structure": {"cell": {"a": 3.64, "b": 4.776, "c": 6.659}, "sites": [["Ce", "2a", 0, 0, 0], ["Fe", "2c", 0.5, 0.5, 0], ["H", "2d", 0.5, 0, 0.5], ["H", "8l", 0, 0.2397, 0.3374]], "relaxed_in": "r²SCAN", "starting_structure": "a calculated one from the Alexandria database"}, "values": {"sites": {"Ce": {"Vzz_1e21_V_per_m2": null}, "Fe": {"Vzz_1e21_V_per_m2": 10.7, "asymmetry": 0.16}, "H1": {"Vzz_1e21_V_per_m2": -0.63, "asymmetry": 0.65, "Vzz_axis": "along c", "isotope": "2H", "quadrupole_coupling_size_MHz": 0.044, "highest_NQR_line_MHz": 0.04}, "H2": {"Vzz_1e21_V_per_m2": 0.84, "asymmetry": 0.12, "Vzz_axis": "towards a neighbouring Fe", "isotope": "2H", "quadrupole_coupling_size_MHz": 0.058, "highest_NQR_line_MHz": 0.045}}}, "ground_state": {"method": "r²SCAN", "program": "dft", "energy_above_hull_meV_per_atom": 32, "magnetic_order": "ferrimagnetic"}, "notes_on_the_results": {"notes": ["In 10²¹ V/m², Vzz comes out as +19.4 (asymmetry 0.03) at Ce. That isn't given as a value, since the f shell may be partly filled, and this calculation can't be relied on for which of its orbitals are filled.", "At Fe, a coarser mesh of k-points may change the gradient by up to a quarter, or by 0.04 × 10²¹ V/m² where it is small.", "The remaining notes are on the crystal's structure and ground state.", "In its magnetic order, a distortion shifts atoms by up to 0.02 Å, which is averaged out in the structure that is given."]}, "run_times": {"this_property": ["r²SCAN single point with electric field gradients, 2 runs (14 atoms, spin-polarised): 4.0 min (864 k-points) and 6.0 min (1,620 k-points) on 16 vCPUs (Intel Xeon)."]}}